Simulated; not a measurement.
{"formula": "ScHf", "space_group": "Pmmn", "property": "plasma frequency and Fermi velocity", "method": {"name": "r²SCAN", "program": "The DFT code and BoltzTraP2 26.3.1", "known_error": "In our tests on 28 metals, its plasma frequencies missed the measured ones by 13% in the median and were mostly too high, most of all in the magnets Fe and FeSn, at 1.7 and 2.6 times the measured."}, "notes": ["BoltzTraP2 interpolated the bands from 6480 irreducible k-points. The sums over the Fermi surface are at 300 K, without spin–orbit coupling. The plasma frequency is Drude's, unscreened. All electrons are taken to have one mean free path λ, which isn't calculated. Correlations that make electrons heavier are left out."], "values": {"plasma_frequency_eV": 3.18, "rms_fermi_velocity_1e5_m_per_s": 2.48, "resistivity_times_mean_free_path_1e-16_ohm_m2": 13.3, "lowest_plasma_frequency_eV": 2.9, "highest_plasma_frequency_eV": 3.32, "resistivity_times_mean_free_path_along_best_axis_1e-16_ohm_m2": 11.5, "resistivity_times_mean_free_path_along_worst_axis_1e-16_ohm_m2": 16.8}, "structure": {"origin_choice": 2, "cell": {"a": 3.228, "b": 5.042, "c": 5.713}, "sites": [["Sc", "2a", 0.25, 0.25, 0.0927], ["Hf", "2b", 0.25, 0.75, 0.4207]], "relaxed_in": "r²SCAN", "starting_structure": "a calculated one from the Alexandria database"}, "ground_state": {"method": "r²SCAN", "program": "dft", "energy_above_hull_meV_per_atom": 23, "magnetic_order": "none"}, "notes_on_the_results": {"notes": ["The plasma frequency is 3.32 eV along a, 3.31 along b and 2.90 along c, with a root mean square of 3.18. On their own k-mesh, these sums have 1.46 states per eV and atom at the Fermi level.", "The resistivity times λ is 11.5 × 10⁻¹⁶ Ω m² along b, 12.6 along a and 16.8 along c, with a harmonic mean of 13.3."]}, "run_times": {"this_property": ["r²SCAN single point with band energies, 6 runs (4 atoms, 450 k-points): from 11 s (bands at 144 k-points) to 17 s (bands at 320 k-points) on 4 vCPUs (AMD EPYC), summing to 92 s.", "r²SCAN single point with band energies, 4 runs (4 atoms, 450 k-points): from 10 s (bands at 882 k-points) to 17 s (bands at 3,240 k-points) on 16 vCPUs (AMD EPYC), summing to 59 s.", "BoltzTraP2, band interpolation and Boltzmann transport, 4 runs (4 atoms, 6 bands): from 4 s (144 irreducible k-points) to 28 s (2,358 irreducible k-points) on 4 vCPUs (Intel Xeon), summing to 42 s.", "BoltzTraP2, band interpolation and Boltzmann transport (4 atoms, 6 bands, 6,480 irreducible k-points): 2.5 min on 32 vCPUs (AMD EPYC).", "Together these used 1.8 vCPU-hours."]}}